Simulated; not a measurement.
{"formula": "CaYZnIn", "space_group": "P4mm", "property": "optical response and colour of a metal", "method": {"name": "r²SCAN", "program": "dft", "known_error": "In our tests on 21 metals, its reflectance near 633 nm missed the measured one by 4 percentage points in the median, but by 19 to 28 in copper, TiN and AuAl₂, and in an earlier test by 38 in VN."}, "notes": ["The spectrum is that of independent particles, without local fields or spin–orbit coupling. The free electrons' damping isn't calculated, but taken as 0.1 eV. The transitions between bands are smeared by 0.1 eV, and their lifetimes, which would smooth peaks and dips, are left out.", "A reflectance is a flat surface's at normal incidence, and the colour is that of its mirror reflection in daylight. They and ε are means over polarisations. The film is free-standing and has that mean ε, and the sunlight is AM1.5G. The sphere is far smaller than the wavelength, and a value for a range is a mean over photon energy.", "These are the figures of the magnetic order that is given, and can change much with that order. The plasma energy and colour can be far off if the moments are false.", "The lowest plasmon is taken as the first energy at which ε₁ rises through zero with an ε₂ under 2, or under 5 if that zero is sharp. The strongest peak of energy loss can lie far higher. Over 8 eV ε₁ often grazes zero, so the plasmon can be many eV wide, and another zero could have counted. Its energy hasn't been tested against measurement."], "caution": "The crystal's structure or ground state is in some doubt; see the notes after the results.", "values": {"unscreened_plasma_energy_of_free_electrons_eV": 4.41, "least_unscreened_plasma_energy_over_polarisations_eV": 3.79, "polarisation_of_plasmon_and_onset": "across c", "lowest_plasmon_eV": 12.07, "interband_onset_eV": null, "reflectance_percent": {"450 nm": 60, "550 nm": 55, "633 nm": 52, "650 nm": 51}, "permittivity_at_633_nm": {"ε1": 2.8, "ε2": 21}, "interband_ε2": {"0.5 eV": 44, "0.75 eV": 27, "1 eV": 19, "1.25 eV": 15, "1.5 eV": 15, "2 eV": 21, "3 eV": 12, "5 eV": 4.7}, "colour_CIELAB": {"L*": 79, "a*": 0, "b*": -4, "C*": 4}, "sunlight_absorbed_by_an_opaque_piece_percent": 42, "daylight_through_a_10_nm_film_percent": 22, "width_of_hyperbolic_range_eV": 0.0, "absorption_of_a_small_sphere_in_water_um2_per_um3": {"400 to 700 nm": 15, "700 to 1350 nm": 7.7}, "mean_interband_ε2_from_800_to_2500_nm": 22}, "structure": {"cell": {"a": 3.661, "c": 7.578}, "sites": [["Ca", "1a", 0, 0, 0], ["Y", "1a", 0, 0, 0.4647], ["Zn", "1b", 0.5, 0.5, 0.2472], ["In", "1b", 0.5, 0.5, 0.7267]], "relaxed_in": "r²SCAN", "starting_structure": "a calculated one from the Alexandria database"}, "ground_state": {"method": "r²SCAN", "program": "dft", "energy_above_hull_meV_per_atom": 40, "magnetic_order": "ferromagnetic", "kind_of_order_is_decided_in_this_method": false}, "notes_on_the_results": {"notes": ["The free electrons' plasma energy is 4.41 eV (4.7 across c and 3.8 along c). The plasmon is given for light polarised across c, where the crystal conducts best. That polarisation's ε₁ first rises through zero at 1.26 eV, but with an ε₂ of 14 that is too damped to count as a plasmon. The lowest zero that is sharp, or has little loss, is the plasmon at 12.07 eV.", "Up to 8 eV, the mean ε₂ of the transitions between bands has a local peak of 21 at 2.1 eV. For light polarised across c, the ε₂ of the transitions between bands is already over 1 at 0.3 eV, the lowest energy that is looked at, so no onset is given. A clear window, in which it stays under 1 just above the plasmon, is looked for only where the plasmon lies under 5 eV.", "At 633 nm, depending on the polarisation, it reflects 53% across c and 50% along c, a contrast of 3 points.", "The absorption of a small sphere of it in water has no strong, clear peak between 0.5 and 5 eV, but rises to 99 μm² per μm³ by 5 eV. The sphere's plasmon needs ε₁ near −3.5 and a small ε₂.", "From 1.26 eV to 1.58 eV, ε₁ is negative for one polarisation and positive for another, and that is the widest of several such stretches. But to count as hyperbolic it has to be larger in size than ε₂ in both, and no such range is 0.05 eV wide. Within that stretch it comes nearest at 1.46 eV, where ε is 3.4 + 16i across c and −3.4 + 16i along c.", "The remaining notes are on the crystal's structure and ground state.", "The magnetic order is undecided, since a rougher run with opposed spins, which are slight within the atomic spheres, ended near or below parallel spins and wasn't followed up. DFT often gives a metal weak moments that the real one lacks, so this one's may not be real."]}, "run_times": {"this_property": ["r²SCAN single point with independent-particle optics (4 atoms, 1,944 k-points, 64 bands, k·p interpolation between the k-points, spin-polarised): 3.0 min on 4 vCPUs (AMD EPYC)."]}}